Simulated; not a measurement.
{"formula": "Rb2KPaS4", "space_group": "P2/m", "property": "relaxed structure and formation energy", "method": {"name": "r²SCAN+rVV10", "program": "dft", "known_error": "On compounds of Pa to Cm in our tests, with or without rVV10, it missed over 50 measured formation enthalpies by 0.07 to 0.08 eV per atom and 147 volumes by 2.2% on average. Its competing phases and elements may have used any of our builds. Put on one zero, their energies agreed within 0.13 meV per atom in nine of ten, but about one magnetic run in fifty ended in another state."}, "notes": ["A learned potential took the relaxation's first steps, and DFT finished it. No distortion of lower symmetry was looked for, except any that an order of spins or orbitals brings, so the crystal may be unstable against one.", "The values with spin–orbit coupling rest on a further run, with no atom moved. All the others leave it out. With Pa to Cm we haven't tested the coupling's effect on the formation energy against measurement, and it can differ much between functionals and between programs.", "The hull is built from a list of measured and predicted phases of these elements, in the same method. Most of those were relaxed by a learned potential and then loosely by DFT, which in a few left the potential's cell as it was.", "In our tests the cohesive energies of Th to Cm missed by up to 1 eV per atom.", "A label such as Rb1 counts that element's sites, in the structure's order.", "The formation energy is relative to bcc Rb, bcc K, tetragonal Pa and orthorhombic S₈.", "Our list of phases has no other structure of this formula, so none was compared.", "Few compounds of Pa have been made, so a missing competing phase is likelier than usual.", "Protactinium has no stable isotope, so this crystal is radioactive.", "The gap in r²SCAN+rVV10 is typically 20 to 30% too narrow, by our tests.", "With spin–orbit coupling a gap in r²SCAN+rVV10 is usually too narrow, so it needn't be nearer the real one than the gap without."], "structure": {"cell": {"a": 7.598, "b": 4.209, "c": 7.875, "beta": 107.88}, "sites": [["Rb", "1a", 0, 0, 0], ["Rb", "1e", 0.5, 0.5, 0], ["K", "1f", 0, 0.5, 0.5], ["Pa", "1g", 0.5, 0, 0.5], ["S", "2m", 0.2897, 0, 0.6977], ["S", "2n", 0.3009, 0.5, 0.3068]], "relaxed_in": "r²SCAN+rVV10", "before_relaxation": {"source": "a calculated one from the Alexandria database", "space_group": "P2/m", "cell": {"a": 7.744, "b": 4.261, "c": 7.98, "beta": 108.56}, "sites": [["Rb", "1a", 0, 0, 0], ["Rb", "1e", 0.5, 0.5, 0], ["K", "1f", 0, 0.5, 0.5], ["Pa", "1g", 0.5, 0, 0.5], ["S", "2m", 0.2938, 0, 0.6945], ["S", "2n", 0.3036, 0.5, 0.3085]]}}, "values": {"formation_energy_eV_per_atom": -1.702, "energy_above_hull_meV_per_atom": 28, "cohesive_energy_eV_per_atom": 4.42, "band_gap_eV": 1.8, "gap_is_direct": false, "least_direct_gap_eV": 1.9, "density_g_per_cm3": 3.94, "volume_Å3_per_atom": 29.96, "magnetic_order": "none", "formation_energy_with_spin_orbit_eV_per_atom": -1.709, "band_gap_with_spin_orbit_eV": 1.54, "least_direct_gap_with_spin_orbit_eV": 1.74, "dimensions_of_bonding": 3, "is_polar": false, "nearest_neighbours_Å": {"Pa–S": 2.55, "K–S": 3.1, "Rb–S": 3.21}, "neighbours": {"Rb1": "6 S (4 at 3.48 and 2 at 3.71 Å) [RbS₆ octahedron, angles 74 to 106°]", "Rb2": "6 S (4 at 3.21 and 2 at 3.22 Å)", "K": "6 S (4 at 3.10 and 2 at 3.11 Å) [KS₆ octahedron, angles 74 to 106°]", "Pa": "6 S (2 at 2.55 and 4 at 2.76 Å) [PaS₆ octahedron, angles 81 to 99°]", "S1": "1 Pa at 2.55 Å, 2 K at 3.10 Å and 3 Rb (2 at 3.21 and 1 at 3.71 Å)", "S2": "2 Pa at 2.76 Å (99° apart), 1 K at 3.11 Å and 3 Rb (1 at 3.22 and 2 at 3.48 Å)"}, "lowest_mixture_of_other_formulas": [{"formula": "Rb3PaS4", "space_group": "P2/c", "share_of_atoms": 0.667, "formation_energy_eV_per_atom": -1.719, "structure_is_by_analogy": true}, {"formula": "K3PaS4", "space_group": "P2/c", "share_of_atoms": 0.333, "formation_energy_eV_per_atom": -1.751, "structure_is_by_analogy": true}], "energy_above_that_mixture_meV_per_atom": 28}, "notes_on_the_results": {"notes": ["Through its 6 S, Pa shares edges with 2 Pa. That count leaves out Rb and K.", "No moments survive from a start with parallel spins.", "The band gap is indirect, from the zone-boundary point k = (0.5, 0, −0.5) to the zone-boundary point k = (0.5, 0.5, 0). The least direct gap lies at the zone-boundary point k = (0.5, 0, −0.5). Here k is in the reciprocal axes of the conventional cell."]}, "run_times": {"relaxation_and_ground_state": ["The learned potential PET-MAD, first guess at the structure, which DFT may not use (8 atoms): 13 s on 4 vCPUs (AMD EPYC).", "r²SCAN+rVV10 single point, 3 runs (8 atoms): from 10 s (32 k-points) to 21 s (168 k-points) on 4 vCPUs (Intel Xeon), summing to 48 s.", "r²SCAN+rVV10 relaxation (8 atoms, 36 k-points, 7 steps): 21 s on 4 vCPUs (Intel Xeon).", "r²SCAN+rVV10 single point with band energies (8 atoms, 36 k-points, bands at 109 k-points): 5 s on 16 vCPUs (Intel Xeon).", "r²SCAN+rVV10 single point with band energies, 2 runs (8 atoms, 36 k-points): 12 s (bands at 19 k-points) and 20 s (bands at 53 k-points) on 4 vCPUs (Intel Xeon).", "r²SCAN+rVV10+SOC single point with band energies, 2 runs (8 atoms, 32 k-points): 4 s (bands at 13 k-points) and 8 s (with a search for the band edges over many further k-points) on 16 vCPUs.", "Together these used 12 vCPU-minutes."]}}